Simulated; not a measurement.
{"formula": "BaLuAgSe2S", "space_group": "Cmcm", "property": "electric field gradients and quadrupole couplings", "method": {"name": "r²SCAN+rVV10", "program": "dft", "known_error": "In our tests on 74 crystals, 83 quadrupole couplings of various elements lay typically 10% from the measured ones, and within 25% four times in five, though small ones can be far off."}, "notes": ["The gradients are for atoms at rest. Vzz is the tensor's principal value of largest size. A coupling is the size of eQVzz/h, for the isotope's tabulated quadrupole moment Q (Stone, IAEA, INDC(NDS)-0833, 2021).", "Spin–orbit coupling is left out, which can move the gradients at and beside Lu. In our tests it moved some heavy elements' by next to nothing, and Bi's in Bi₂Se₃ by over half.", "The remaining notes are on the crystal's structure and ground state.", "r²SCAN+rVV10 puts Cu's and Ag's filled d levels too high, so such a compound's gap is typically 0.6 to 1.1 eV too narrow, and can close."], "values": {"sites": {"Ag": {"Vzz_1e21_V_per_m2": -1.04, "asymmetry": 0.2}, "Ba": {"Vzz_1e21_V_per_m2": 1.75, "asymmetry": 0.73, "isotope": "137Ba", "quadrupole_coupling_size_MHz": 9.97, "highest_NQR_line_MHz": 5.41}, "Lu": {"Vzz_1e21_V_per_m2": 5.74, "asymmetry": 0.2, "isotope": "175Lu", "quadrupole_coupling_size_MHz": 485, "highest_NQR_line_MHz": 103}, "Se": {"Vzz_1e21_V_per_m2": 8.64, "asymmetry": 0.38}, "S": {"Vzz_1e21_V_per_m2": -2.84, "asymmetry": 0.7, "Vzz_axis": "along c", "isotope": "33S", "quadrupole_coupling_size_MHz": 4.76, "highest_NQR_line_MHz": 2.57}}}, "structure": {"cell": {"a": 4.171, "b": 13.891, "c": 10.327}, "sites": [["Ag", "4c", 0, 0.4704, 0.25], ["Ba", "4c", 0, 0.7422, 0.25], ["Lu", "4a", 0, 0, 0], ["Se", "8f", 0, 0.363, 0.0449], ["S", "4c", 0, 0.0722, 0.25]], "relaxed_in": "r²SCAN+rVV10", "starting_structure": "a calculated one from the Open Quantum Materials Database"}, "ground_state": {"method": "r²SCAN+rVV10", "program": "dft", "energy_above_hull_meV_per_atom": 3, "magnetic_order": "none"}, "notes_on_the_results": {"notes": ["By Löwdin's projections, S's p orbital along the axis of Vzz holds 1.64 electrons, and the two across it 1.60 each on average. These counts move charge from anions to cations, so they compare only between sites with like neighbours, and to about 0.03 electron. In our tests an imbalance of under 0.2 electron followed the gradient poorly."]}, "run_times": {"this_property": ["r²SCAN+rVV10 single point with electric field gradients (12 atoms, 144 k-points): 22 s on 4 vCPUs (AMD EPYC).", "r²SCAN+rVV10 single point (12 atoms, 144 k-points): 37 s on 4 vCPUs (AMD EPYC).", "Together these used 3.9 vCPU-minutes."]}}